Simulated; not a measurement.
{"property": "XPS core-level shifts at a defect", "host": "quartz-type GeO₂", "formula": "GeO2", "space_group": "P3_121", "defect": "Hf on a site of Ge next to an interstitial H", "symbol": "Hf_Ge–H_i(+1)", "charge": 1, "series": ["Core-level shifts of Hf in quartz-type GeO₂", "Core-level shifts of the host's atoms around a guest on a site of Ge next to an interstitial H in quartz-type GeO₂"], "method": "Every value is calculated by DFT, and not measured, in the plane-wave PAW program VASP 6.6.1. The cell has 126 sites, on a lattice from r²SCAN in our DFT code, with one mean-value k-point, a cutoff of 410 eV, a finer grid for the density than usual and the PAW files Ge_d_GW, H, Hf_sv_GW and O. The start is the lowest state of this charge in an earlier search of many sites, shapes and spins, in r²SCAN and HSE06. Its relaxation is in the meta-GGA r²SCAN, as a closed shell. That state's bonds, charges and core levels are used to choose at most three atoms, within 5.5 Å of the defect. On that structure, r²SCAN, the screened hybrid HSE06 and the GGA PBEsol give each one's binding energy as the difference of two total energies (ΔSCF), without and with a whole core hole. Its electron leaves the cell, the valence electrons relax, and the atoms and the other core electrons are held. The hole has no spin, and there is no spin–orbit coupling. Such an energy holds a constant of the PAW file, so only its shift is given, from a reference in the same supercell. Our own code aligns each cell with the perfect one by its far atoms' core levels, and takes out the potential of a charged defect's images, as Kumagai and Oba's point charges (Phys. Rev. B 89, 195205) in the crystal's calculated static permittivity. Bader charges are from critic2, with the smooth valence density summed in the whole density's basins, so they can differ from all-electron ones. The warm-ups start from neutral atoms' density, which in a charged cell draws a harmless warning from VASP's mixer (BRMIX).", "definitions": "A positive shift is to a higher binding energy. It's that between two peaks of one sample, with one Fermi level, in the limit of few defects. A defect that moves the Fermi level also moves all the peaks together, which isn't counted. A charged defect's own potential is counted, with no screening by free carriers or by a nearby defect of the other sign. The initial-state part is from the Kohn–Sham core level in the ground state, and the screening part is the rest, which is negative where the electrons screen the hole better than at the reference. The final state is the one that an SCF with a closed shell reached, and there are no satellites, widths or intensities. Few atoms lie beside a dilute defect, so a shift doesn't show that its peak could be seen. A small v is a vacancy.", "lab_check": "This method missed its lab check, whose mark was a mean miss of 25%. On 36 shifts of a host's atom with one or two known bonds changed, r²SCAN's mean miss was 0.63 eV, or 56% of the measured shifts' mean size (59% in HSE06 and 52% in PBEsol). Of the 34 that were measured at 0.3 eV or more, it gave 33 the right sign and 1 almost no shift, but it gave the smaller shift of Si–H in silicon the wrong sign. All are lines of O, C, Si, Ge or As, so no metal's line was checked, and none was measured at a lone defect in a bulk crystal. They are of the same bond at a surface, at an interface or in a film, where its strain, screening and charge differ. Our shift was too large in 13 of the 14 where our defect was charged (mostly O–H), and too small in 15 of the 22 where it was neutral. On 6 shifts between two forms of a guest, mostly in heavily doped or implanted samples, r²SCAN's mean miss was 2.55 eV (89%), with every sign right. Most of that miss is from two shifts in SiO₂ between forms of opposite charge, which it made about 2.5 times too large.", "known_error": "In our tests in r²SCAN, a cell about twice as large moved 35 shifts at 16 charged defects by a mean 0.02 eV (1.5% of their mean size) and at most 0.08, and 12 shifts at 6 neutral ones by a mean 0.04 eV (6%) and at most 0.15, at a deep defect in silicon. A cutoff of 600 eV with harder PAW files for the light elements moved 20 shifts by a mean 0.01 eV (0.7%). Like atoms' core levels in the perfect cells differ by up to 0.04 eV, and mostly by under 0.01, so a shift of under 0.1 eV means little. Searching 61 defects again, with three times the random moves, found a lower state at 7 of their 183 stable charges (4%).", "notes": ["H has no core level.", "In our tests on a few gas molecules, this PAW file for Hf, with its frozen core, made Hf 4f shifts from the HfO₂ molecule's line about 0.3 eV (19%) larger than all-electron ΔSCF's in PySCF."], "lines": [{"line": "Hf 4f", "atom": "Hf1", "which": "the defect's own Hf", "neighbours_in_r²SCAN": "4 O at 1.91 to 2.08 Å", "Bader_charge_in_r²SCAN_e": 2.6, "against": "the line of Hf_Ge(0) in the same crystal", "shift_eV": {"r²SCAN": 1.28, "HSE06": 1.32, "PBEsol": 1.24}, "agreement_between_methods": "The three methods agree on the sign. They span 0.08 eV, or 6% of their mean size.", "parts_in_r²SCAN_eV": {"initial_state": 1.27, "screening": 0.01}, "alignment_and_images_included_in_r²SCAN_eV": 0.56, "reference_sites_in_r²SCAN": [{"neighbours": "4 O at 1.94 Å", "Bader_charge_e": 2.58}]}, {"line": "O 1s", "atom": "O3", "which": "an O that is bonded to H, and is on or near a site of its own, 1.0 Å from the nearest part of the defect", "neighbours_in_r²SCAN": "1 H at 1.02 Å, 1 Ge at 1.83 Å and 1 Hf at 2.08 Å", "Bader_charge_in_r²SCAN_e": -1.34, "against": "the line of O in the perfect crystal", "shift_eV": {"r²SCAN": 2.36, "HSE06": 2.41, "PBEsol": 2.24}, "agreement_between_methods": "The three methods agree on the sign. They span 0.17 eV, or 7% of their mean size.", "parts_in_r²SCAN_eV": {"initial_state": 1.99, "screening": 0.37}, "alignment_and_images_included_in_r²SCAN_eV": 0.64, "reference_sites_in_r²SCAN": [{"neighbours": "2 Ge at 1.75 to 1.76 Å", "Bader_charge_e": -1.26}]}, {"line": "Ge 2p", "atom": "Ge8", "which": "of the Ge at and around the defect, the one with the largest initial-state shift, which is on or near a site of its own, 2.3 Å from the nearest part of the defect", "neighbours_in_r²SCAN": "4 O at 1.72 to 1.83 Å", "Bader_charge_in_r²SCAN_e": 2.5, "against": "the line of Ge in the perfect crystal", "shift_eV": {"r²SCAN": 1.13, "HSE06": 1.17, "PBEsol": 1.09}, "agreement_between_methods": "The three methods agree on the sign. They span 0.08 eV, or 7% of their mean size.", "parts_in_r²SCAN_eV": {"initial_state": 1.13, "screening": 0.0}, "alignment_and_images_included_in_r²SCAN_eV": 0.63, "reference_sites_in_r²SCAN": [{"neighbours": "4 O at 1.75 to 1.76 Å", "Bader_charge_e": 2.52}]}], "structure_in_r²SCAN": {"shape": "One Hf lies on a 4-fold site of Ge, with 4 O at 1.91 to 2.08 Å. One H lies between the sites, with 1 O at 1.02 Å. Those two atoms are 2.79 Å apart.", "largest_force_eV_per_Å": 0.03, "triplet_above_the_closed_shell_at_this_structure_and_k_point_eV": 4.5, "nearest_and_most_shifted_atoms": {"columns": "atom, x, y and z (Å from the defect's middle), Bader charge (e), and initial-state shift (eV; Ge 2p, Hf 4f and O 1s) from its own site in the perfect crystal, or for one of the defect's own atoms from its reference", "rows": ["Hf1 0.278 0.395 1.309 +2.60 +1.27", "H2 -0.278 -0.395 -1.308 +0.70 –", "O3 -0.715 -0.268 -0.397 -1.34 +1.99", "O4 0.255 -0.726 -2.760 -1.28 +1.14", "O5 2.069 0.587 0.670 -1.24 +0.28", "O6 -0.370 2.056 2.006 -1.24 +0.19", "O7 0.132 -0.890 2.728 -1.24 +0.23", "Ge8 -2.509 -0.077 -0.699 +2.50 +1.13", "Ge9 1.294 -2.136 -2.400 +2.51 +0.74", "O10 -2.567 1.061 -2.010 -1.25 +0.90", "O11 2.264 -1.701 -1.005 -1.27 +0.66", "O12 -2.991 -1.677 -1.128 -1.25 +0.79", "Ge13 0.298 0.297 -4.232 +2.53 +0.75", "O14 -0.428 2.647 -0.998 -1.27 +0.78", "O15 0.189 -3.376 -1.879 -1.26 +0.56", "Ge16 -1.415 2.332 -2.429 +2.52 +0.74", "O17 -3.013 0.504 0.862 -1.24 +1.07"]}, "references": {"Hf_Ge(0)": "One Hf lies on a 4-fold site of Ge, with 4 O at 1.94 Å."}, "primitive_cell_Å": ["4.9873 0.0000 0.0000", "-2.4936 4.3191 0.0000", "0.0000 0.0000 5.6746"], "supercell_matrix": [[0, 1, -2], [2, -1, 0], [-3, -2, 0]], "nearest_image_Å": 12.4}, "run_times": ["r²SCAN relaxation in VASP, with core levels and a triplet's single point, 2 runs (126 to 127 atoms): 1,290 to 1,334 s each on 16 vCPUs (AMD EPYC).", "r²SCAN relaxation of the perfect cell in VASP, with core levels (126 atoms): 855 s on 16 vCPUs (AMD EPYC).", "r²SCAN single point in VASP, and its Bader charges in critic2, 3 runs (126 to 127 atoms): 436 to 512 s each on 16 vCPUs (AMD EPYC).", "r²SCAN single points without a core hole and with each, in VASP, from a semilocal warm-up, 4 runs (126 to 127 atoms): 599 to 1,650 s each on 16 vCPUs (AMD EPYC).", "HSE06 single point without a core hole, in VASP, from a semilocal warm-up, 3 runs (126 to 127 atoms): 1,268 to 1,897 s each on 16 vCPUs (AMD EPYC).", "HSE06 single point with a core hole, in VASP, from a semilocal warm-up, 6 runs (126 to 127 atoms): 892 to 1,567 s each on 16 vCPUs (AMD EPYC, Intel Xeon).", "PBEsol single points without a core hole and with each, in VASP, from a semilocal warm-up, 4 runs (126 to 127 atoms): 282 to 792 s each on 16 vCPUs (AMD EPYC).", "PBEsol single point without a core hole, in VASP, from a semilocal warm-up (126 atoms): 123 s on 16 vCPUs (AMD EPYC)."]}